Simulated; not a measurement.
{"formula": "La2Mn2Se5", "space_group": "Ima2", "property": "magnetic ground state among collinear orders", "method": {"name": "r²SCAN+rVV10", "program": "dft", "known_error": "On insulators without a U in our tests, it told rightly whether a magnet has a net moment or is an antiferromagnet in 124 of 135, missed measured ordered moments by 0.4 μB on average, and gave an order to 9 of 22 that really have none. Its competing phases and elements may have used any of our builds. Put on one zero, their energies agreed within 0.13 meV per atom in nine of ten, but about one magnetic run in fifty ended in another state."}, "notes": ["The moments are spins alone, and a site's is that within a sphere whose radius is about 0.4 of its atom's shortest bond.", "A label such as Mn1 counts that element's sites, in the structure's order.", "Without a U, the gap in r²SCAN+rVV10 of a compound with moments on an open d shell can be several times too narrow."], "caution": "Some of these results are doubtful; see the notes after them.", "structure": {"cell": {"a": 18.657, "b": 7.416, "c": 6.878}, "sites": [["La", "8c", 0.1029, 0.0456, 0], ["Mn", "4a", 0, 0, 0.4734], ["Mn", "4b", 0.25, 0.5871, 0.0491], ["Se", "4b", 0.25, 0.5935, 0.4186], ["Se", "8c", 0.0221, 0.7349, 0.2387], ["Se", "8c", 0.1438, 0.0811, 0.4278]], "relaxed_in": "r²SCAN+rVV10", "starting_structure": "a calculated one from the Alexandria database"}, "values": {"magnetic_order": "antiferromagnetic", "kind_of_order_is_decided_in_this_method": true, "net_moment_μB_per_formula_unit": 0.0, "site_moments_μB": {"Mn1": [4.17, -4.17], "Mn2": [4.2, -4.2]}, "list_of_orders": [{"order": "the ground state's order (spins opposed in all of the Mn2–Mn2 pairs at 4.19 Å, all of the Mn1–Mn2 pairs at 4.74 Å and all of the Mn1–Mn1 pairs at 5.07 Å)", "energy_meV_per_magnetic_atom": -82}, {"order": "spins opposed in all of the Mn2–Mn2 pairs at 4.19 Å, half of the Mn1–Mn2 pairs at 4.74 Å and all of the Mn1–Mn1 pairs at 5.07 Å", "energy_meV_per_magnetic_atom": -70}, {"order": "spins opposed in all of the Mn2–Mn2 pairs at 4.19 Å, none of the Mn1–Mn2 pairs at 4.74 Å and all of the Mn1–Mn1 pairs at 5.07 Å", "energy_meV_per_magnetic_atom": -57}, {"order": "parallel spins", "energy_meV_per_magnetic_atom": 0}]}, "ground_state": {"method": "r²SCAN+rVV10", "program": "dft", "energy_above_hull_meV_per_atom": 102}, "notes_on_the_results": {"notes": ["By their coarse meshes of k-points, the list's energies can be several meV off.", "Spins are opposed in all of the Mn2–Mn2 pairs at 4.20 Å and in all of the Mn1–Mn2 pairs at 4.74 Å. The pairs that Se bridges at over 140° are Mn–Se–Mn at 5.06 Å (160°), all opposed.", "This is the lowest state found from nine collinear starts. The list's distances and energies, per Mn, are from rougher runs with fewer k-points, on the structure relaxed from parallel spins. With the two compared states relaxed and with the full k-points, this state lies 82 meV per Mn below parallel spins. The list leaves out further states, from −56 up. In the list, the state at 0 is a metal."]}}